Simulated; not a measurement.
{"material": "amorphous SiO₂/largely crystalline HfO₂ with an oxide layer of 75% Ho and 25% Ce", "family": "dipole layers between amorphous silica and largely crystalline hafnia", "design": {"dopant": "Ho", "codopant": "Ce", "share": 25}, "added_cations_1e14_per_cm2": {"Ce": 1.81, "Ho": 5.44}, "method": "Learned potentials made this structure. NEP89 quenched the two films, and PET-MAD relaxed them, and then, with every mass set to 25 u, melted the middle of the stack at 5000 K, held it at 3200 K for 4.5 ps, cooled it to 1400 K in 9 ps and then to 100 K, and relaxed it. r²SCAN in our DFT code at 500 eV (PAW, Γ point, dipole correction) then relaxed it for up to 12 steps, towards 0.12 eV/Å. Atoms tagged 0 stayed where the potentials put them, and those tagged 2 moved as one body. The undoped stacks' and crystalline oxides' values were calculated beforehand in our DFT code, with the same PAW files. A threshold shift is the vacuum step of a blank, which is the same stack with a layer of HfO₂, less this stack's. The learned potential is poor for open 4f shells, so it melted Y in place of Ho, and only the DFT relaxation tells the two apart. There Ho is trivalent, with its 4f electrons held in the core, so their levels are left out of the gap.", "check_against_measurements": "This method missed its check: for six elements, differences between mean shifts were 0.32 V off, where 0.25 was allowed and predicting no change gives 0.44. That supports a large change's direction, and not its size. The other quantities are unchecked. No measured shift was compared for Ce. No measured shift was compared for Ho.", "limits": "There is no silicon channel, gate metal or fixed charge, and the layer was put at the interface by hand. The potentials have no explicit long-range electrostatics. PET-MAD's energies favour large dipoles more than r²SCAN's do, so it probably exaggerates differences between layers. The slab's free faces can set its gap. The melt's height is fixed by an assumed volume for each oxide, which the added thickness mostly repeats.", "note": "This is one small glass. Its step scatters from glass to glass by 0.6 to 1.2 V, depending on the layer, so only the mean of many is a prediction. A state's shares are as our DFT code divides it among the atoms, and another division would give other shares.", "caution": "Some of these results are doubtful; see the notes after them.", "zero_of_the_shifts": "The blank only adds HfO₂ to HfO₂, which should shift nothing, yet its vacuum step lies 0.26 ± 0.05 V from that of the stack with no layer, for an unknown cause. So the zero of these shifts is unsure by about that much, and those from the blank were mostly more negative than the measured ones.", "threshold_shift_of_all_cells_V": {"mean": -0.411, "standard_error": 0.067, "cells": 126, "mean_from_the_stack_with_no_layer": -0.133}, "r2SCAN": {"vacuum_step_hafnia_less_silica_eV": -0.595, "slab_gap_eV": 1.594, "highest_filled_state_shares": {"O": 0.96, "Si": 0.0, "Hf": 0.04, "Ho": 0.0, "Ce": 0.0}, "lowest_empty_state_shares": {"O": 0.03, "Si": 0.0, "Hf": 0.0, "Ho": 0.0, "Ce": 0.97}, "threshold_shift_V": -1.013, "largest_force_left_eV_per_angstrom": 0.059, "dopants": {"Ce": {"effective_coordination_number": 4.02, "oxygen_bond_angstrom": 2.165, "share_of_its_oxygens_on_Si": 0.11, "share_of_its_oxygens_on_Hf": 0.67}, "Ho": {"effective_coordination_number": 5.42, "oxygen_bond_angstrom": 2.264, "share_of_its_oxygens_on_Si": 0.39, "share_of_its_oxygens_on_Hf": 0.79}}, "Si_O_Si_bridges": 41, "oxygens_on_one_Si": 14, "O_O_bonds": 0}, "structure_from_the_learned_potentials": {"cell_angstrom": [10.5, 10.5, 29.0], "elements": "O O O Si O Si O Si O O O Si Si O Si O Si O O Si O O O Si Si O O O Si Si O Si O Si O Si O Si O Si O O Si O Si O O O O Si O O O O O O O O O O Si O Si O Si O O O O O Si O Hf Hf O Hf O O O O O O Hf O Hf Hf O Hf O Hf O O O O O Hf Hf Hf O O Hf O Hf O O O O Hf Hf O O O Hf O O O Hf O O Hf O O O Hf O O O O O O Hf O Hf O O O Hf O O Hf O O Hf O Ho Ho O O Ce O Ho O O Ho O Ho O O Ce Ho O O O O O", "tags": "111010011010001111101001000000111001010101100100101101010011110010001110222112122122121111221112111212121121212122121122212221212111212212121221111111111111111111111", "positions_angstrom": [[2.318, 5.992, 9.75], [1.557, 10.001, 12.562], [4.777, 0.506, 9.788], [3.048, 6.274, 8.338], [5.548, 5.524, 9.458], [3.704, 4.766, 5.873], [3.866, 1.414, 7.383], [2.477, 9.052, 11.601], [10.194, 1.654, 17.013], [5.513, 8.206, 5.258], [6.631, 4.014, 16.11], [8.765, 9.824, 6.191], [5.03, 0.634, 8.2], [2.208, 0.648, 5.434], [1.088, 6.831, 10.44], [3.997, 8.933, 12.058], [5.634, 7.082, 8.903], [7.085, 6.902, 15.034], [8.376, 1.434, 9.761], [8.962, 6.721, 6.382], [9.421, 4.961, 19.691], [8.94, 5.704, 7.662], [10.147, 10.12, 5.346], [2.632, 2.86, 12.139], [7.987, 1.631, 8.177], [7.657, 6.452, 5.411], [0.04, 3.918, 8.819], [5.44, 9.821, 7.309], [5.764, 9.775, 5.702], [8.961, 4.293, 8.458], [7.046, 3.213, 13.508], [7.772, 8.272, 14.392], [0.157, 0.309, 9.752], [3.611, 1.467, 5.783], [2.461, 5.691, 5.27], [7.082, 2.628, 16.824], [8.666, 0.412, 7.381], [9.714, 1.293, 10.649], [1.766, 6.825, 7.517], [0.983, 9.532, 9.104], [6.324, 6.992, 7.456], [7.95, 4.394, 9.731], [5.168, 1.58, 10.974], [6.371, 1.542, 8.25], [6.106, 6.777, 5.85], [6.815, 9.617, 14.339], [8.414, 3.063, 7.528], [5.112, 5.533, 5.447], [2.345, 9.535, 10.011], [1.471, 6.856, 5.908], [6.323, 8.059, 9.939], [0.375, 8.018, 9.503], [4.819, 0.511, 5.106], [6.616, 5.27, 11.794], [8.879, 8.308, 6.787], [5.748, 3.042, 10.537], [3.632, 4.993, 7.493], [3.628, 3.132, 5.46], [0.139, 0.5, 14.656], [10.061, 2.846, 11.056], [0.573, 0.651, 13.108], [0.14, 5.536, 10.907], [1.202, 9.896, 5.853], [1.726, 8.403, 5.373], [6.433, 4.521, 10.368], [1.096, 9.805, 7.457], [4.09, 7.516, 8.536], [7.354, 10.024, 5.374], [9.658, 0.67, 12.187], [3.768, 1.747, 11.75], [0.508, 3.991, 10.385], [10.402, 6.494, 5.64], [4.128, 9.408, 23.46], [9.385, 9.403, 23.472], [5.275, 0.654, 23.894], [2.828, 8.382, 16.7], [4.297, 1.081, 19.842], [0.349, 2.402, 22.075], [1.657, 6.892, 16.046], [5.6, 5.906, 22.075], [5.271, 4.157, 23.889], [1.938, 2.576, 17.966], [4.124, 5.904, 23.459], [8.131, 2.403, 21.889], [5.986, 6.173, 16.641], [1.466, 0.654, 22.357], [4.253, 3.664, 19.65], [0.682, 9.292, 19.144], [2.642, 5.961, 18.642], [7.628, 5.813, 19.512], [0.352, 9.404, 22.077], [8.126, 5.906, 21.888], [1.513, 0.585, 20.137], [1.407, 4.013, 20.216], [6.904, 0.738, 20.242], [1.461, 7.653, 22.353], [7.014, 1.305, 13.817], [2.7, 2.336, 19.767], [7.785, 1.483, 15.818], [2.835, 0.659, 23.832], [9.397, 10.407, 16.579], [0.028, 7.649, 23.887], [0.663, 5.95, 19.473], [5.27, 7.655, 23.89], [3.325, 10.156, 15.996], [7.616, 9.669, 17.264], [8.089, 0.655, 23.85], [4.119, 5.779, 19.938], [4.125, 2.404, 23.462], [4.351, 5.248, 15.877], [2.874, 5.901, 21.87], [2.728, 9.034, 18.595], [1.462, 4.152, 22.354], [2.88, 9.415, 21.872], [2.807, 3.041, 15.494], [5.606, 9.407, 22.08], [5.96, 2.39, 19.514], [9.42, 10.212, 18.891], [2.831, 4.156, 23.828], [9.383, 2.4, 23.472], [0.346, 5.902, 22.072], [10.289, 7.494, 18.435], [8.086, 7.655, 23.845], [6.716, 4.155, 22.371], [0.028, 4.151, 23.889], [7.859, 2.862, 18.245], [2.878, 2.402, 21.871], [5.331, 1.398, 14.692], [2.832, 7.656, 23.822], [0.779, 9.619, 17.068], [7.493, 9.536, 19.318], [6.708, 4.155, 20.293], [9.38, 5.901, 23.471], [0.343, 4.89, 17.564], [8.085, 4.154, 23.845], [8.135, 9.412, 21.889], [4.065, 9.481, 19.987], [0.032, 0.652, 23.892], [1.286, 7.702, 20.343], [6.72, 0.656, 22.374], [7.293, 7.697, 20.147], [5.605, 2.405, 22.081], [6.715, 7.656, 22.372], [5.621, 5.875, 18.612], [1.769, 1.238, 16.146], [6.08, 8.927, 11.817], [5.746, 1.865, 17.496], [4.458, 7.626, 20.448], [8.117, 5.301, 13.273], [1.986, 3.477, 10.759], [9.821, 6.689, 16.404], [6.247, 0.748, 11.917], [9.57, 5.4, 14.549], [5.574, 10.214, 16.423], [1.441, 2.041, 12.948], [4.772, 3.537, 14.519], [1.7, 7.602, 11.709], [3.374, 3.984, 12.974], [2.35, 4.742, 16.631], [10.094, 3.009, 18.683], [7.872, 7.795, 12.841], [7.905, 6.192, 17.543], [9.111, 8.598, 15.274], [4.784, 7.901, 16.538], [5.55, 9.539, 18.676]]}, "structure_after_r2SCAN": {"cell_angstrom": [10.5, 10.5, 29.0], "elements": "O O O Si O Si O Si O O O Si Si O Si O Si O O Si O O O Si Si O O O Si Si O Si O Si O Si O Si O Si O O Si O Si O O O O Si O O O O O O O O O O Si O Si O Si O O O O O Si O Hf Hf O Hf O O O O O O Hf O Hf Hf O Hf O Hf O O O O O Hf Hf Hf O O Hf O Hf O O O O Hf Hf O O O Hf O O O Hf O O Hf O O O Hf O O O O O O Hf O Hf O O O Hf O O Hf O O Hf O Ho Ho O O Ce O Ho O O Ho O Ho O O Ce Ho O O O O O", "tags": "111010011010001111101001000000111001010101100100101101010011110010001110222112122122121111221112111212121121212122121122212221212111212212121221111111111111111111111", "positions_angstrom": [[2.321, 5.976, 9.744], [1.718, 10.105, 12.358], [4.722, 0.552, 9.772], [3.048, 6.274, 8.338], [5.589, 5.561, 9.49], [3.704, 4.766, 5.873], [3.866, 1.414, 7.383], [2.609, 9.051, 11.499], [10.612, 1.748, 16.723], [5.513, 8.206, 5.258], [7.018, 4.112, 15.624], [8.765, 9.824, 6.191], [5.03, 0.634, 8.2], [2.208, 0.648, 5.434], [1.128, 6.844, 10.455], [4.119, 8.931, 11.974], [5.642, 7.105, 8.904], [7.453, 6.962, 14.606], [8.443, 1.469, 9.741], [8.962, 6.721, 6.382], [9.853, 5.109, 19.273], [8.94, 5.704, 7.662], [10.147, 10.12, 5.346], [2.772, 2.965, 12.05], [7.987, 1.631, 8.177], [7.657, 6.452, 5.411], [0.04, 3.918, 8.819], [5.44, 9.821, 7.309], [5.764, 9.775, 5.702], [8.961, 4.293, 8.458], [7.793, 3.198, 13.024], [8.162, 8.34, 14.031], [0.231, 0.311, 9.73], [3.611, 1.467, 5.783], [2.461, 5.691, 5.27], [7.496, 2.763, 16.403], [8.666, 0.412, 7.381], [9.797, 1.316, 10.593], [1.766, 6.825, 7.517], [1.021, 9.51, 9.087], [6.324, 6.992, 7.456], [7.993, 4.45, 9.784], [5.262, 1.584, 10.933], [6.371, 1.542, 8.25], [6.106, 6.777, 5.85], [7.165, 9.672, 14.042], [8.414, 3.063, 7.528], [5.112, 5.533, 5.447], [2.431, 9.479, 9.902], [1.471, 6.856, 5.908], [6.359, 8.117, 9.882], [0.392, 8.014, 9.521], [4.819, 0.511, 5.106], [6.532, 5.213, 11.901], [8.879, 8.308, 6.787], [5.8, 3.057, 10.482], [3.632, 4.993, 7.493], [3.628, 3.132, 5.46], [0.414, 0.529, 14.491], [10.171, 2.848, 11.026], [0.752, 0.726, 12.956], [0.199, 5.521, 10.931], [1.202, 9.896, 5.853], [1.726, 8.403, 5.373], [6.449, 4.555, 10.418], [1.096, 9.805, 7.457], [4.09, 7.516, 8.536], [7.354, 10.024, 5.374], [9.753, 0.71, 12.145], [3.943, 1.833, 11.828], [0.601, 3.991, 10.342], [10.402, 6.494, 5.64], [4.561, 9.514, 23.047], [9.818, 9.509, 23.059], [5.708, 0.761, 23.481], [3.236, 8.523, 16.277], [4.725, 1.194, 19.435], [0.781, 2.509, 21.662], [2.076, 6.99, 15.655], [6.033, 6.013, 21.662], [5.704, 4.264, 23.476], [2.346, 2.71, 17.568], [4.557, 6.01, 23.046], [8.564, 2.509, 21.476], [6.385, 6.28, 16.226], [1.899, 0.761, 21.944], [4.679, 3.773, 19.244], [1.126, 9.392, 18.76], [3.082, 6.032, 18.238], [8.051, 5.916, 19.076], [0.784, 9.511, 21.664], [8.559, 6.013, 21.475], [1.972, 0.669, 19.718], [1.816, 4.114, 19.799], [7.338, 0.86, 19.826], [1.894, 7.76, 21.94], [7.503, 1.361, 13.487], [3.125, 2.45, 19.361], [8.234, 1.591, 15.456], [3.268, 0.766, 23.42], [9.811, 10.506, 16.279], [0.461, 7.755, 23.474], [1.105, 6.073, 19.052], [5.703, 7.761, 23.478], [3.746, 10.323, 15.642], [8.006, 9.793, 16.892], [8.522, 0.761, 23.438], [4.558, 5.892, 19.542], [4.558, 2.51, 23.049], [4.756, 5.358, 15.426], [3.306, 6.008, 21.457], [3.174, 9.087, 18.189], [1.895, 4.259, 21.942], [3.312, 9.522, 21.459], [3.331, 3.087, 15.17], [6.039, 9.514, 21.667], [6.382, 2.51, 19.115], [9.836, 10.252, 18.527], [3.264, 4.262, 23.415], [9.816, 2.507, 23.059], [0.779, 6.008, 21.659], [10.736, 7.592, 18.007], [8.518, 7.762, 23.432], [7.149, 4.262, 21.958], [0.46, 4.258, 23.476], [8.29, 3.077, 17.797], [3.311, 2.509, 21.458], [5.826, 1.611, 14.341], [3.264, 7.763, 23.41], [1.237, 9.737, 16.711], [7.9, 9.638, 18.933], [7.133, 4.274, 19.883], [9.813, 6.007, 23.058], [0.759, 4.987, 17.14], [8.518, 4.26, 23.432], [8.568, 9.519, 21.476], [4.476, 9.59, 19.582], [0.465, 0.758, 23.479], [1.732, 7.801, 19.933], [7.153, 0.762, 21.961], [7.716, 7.79, 19.731], [6.038, 2.511, 21.668], [7.148, 7.762, 21.959], [6.036, 5.971, 18.19], [2.163, 1.361, 15.821], [6.221, 8.96, 11.766], [6.194, 1.976, 17.107], [4.903, 7.738, 20.048], [8.518, 5.328, 12.883], [2.088, 3.446, 10.626], [10.248, 6.775, 16.011], [6.419, 0.726, 11.722], [9.924, 5.48, 14.195], [5.983, 10.351, 16.075], [1.582, 2.142, 12.869], [5.144, 3.689, 14.048], [1.784, 7.63, 11.692], [3.463, 4.186, 12.768], [2.787, 4.854, 16.209], [10.529, 3.19, 18.279], [8.22, 7.926, 12.46], [8.322, 6.313, 17.105], [9.49, 8.647, 14.919], [5.19, 8.018, 16.132], [5.96, 9.655, 18.284]]}, "notes_on_the_results": {"known_limit": "Where our DFT code holds a lanthanide's 4f shell in the core, it uses pslibrary's PAW files with an added f projector. That projector was set by agreement with VASP, so a repeat in VASP isn't wholly independent. "}, "run_times": ["melt and quench of 2 cells with the learned potential PET-MAD, 64 runs (165 atoms): 2,097 to 5,542 s each on 4 vCPUs (AMD EPYC, Intel Xeon).", "r²SCAN relaxation in our DFT code, 128 runs (165 atoms): 341 to 6,477 s each on 16 vCPUs (AMD EPYC, Intel Xeon).", "HSE06 single point in our DFT code, 4 runs (165 atoms): 601 to 777 s each on 16 vCPUs (AMD EPYC)."]}